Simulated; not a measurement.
{"formula": "Sr2PtO4", "space_group": "Cmce", "property": "effective masses", "method": {"name": "r²SCAN without spin–orbit coupling or phonons, as the bare bands' conductivity masses, averaged over each edge's carriers at 300 K", "program": "The DFT code and BoltzTraP2 26.3.1"}, "notes": ["A carrier's mass is the harmonic mean over directions.", "The distance to the next band is the least at one k-point, among the states within 0.1 eV of the edge.", "Spin–orbit coupling on its heavy atoms can change the masses markedly.", "Values are capped at 50 mₑ. A heavier mass is only rough, and the interpolation's noise can make it far too light.", "Coordinates of k are in the reciprocal axes of the conventional cell."], "caution": "Some of these results are doubtful; see the notes after them.", "values": {"electron_mass_mₑ": 1.0, "electron_masses_by_direction_mₑ": {"along c": 0.55, "along a": 0.92, "along b": "over 50"}, "electron_density_of_states_mass_mₑ": 2.8, "effective_density_of_conduction_states_at_300_K_per_cm3": 1.2e+20, "conduction_bottom_at": "zone-boundary point k = (0, 1, 0)", "distance_to_the_next_conduction_band_eV": 1.17, "hole_mass_mₑ": 1.9, "hole_masses_by_direction_mₑ": {"along c": 1.1, "along a": 1.5, "along b": "over 50"}, "hole_density_of_states_mass_mₑ": 3.2, "effective_density_of_valence_states_at_300_K_per_cm3": 1.5e+20, "valence_top_at": "Γ", "distance_to_the_next_valence_band_eV": 0.35}, "structure": {"cell": {"a": 5.467, "b": 12.668, "c": 5.694}, "sites": [["Sr", "8f", 0, 0.1488, 0.4884], ["Pt", "4a", 0, 0, 0], ["O", "8e", 0.25, 0.4664, 0.25], ["O", "8f", 0, 0.1606, 0.0491]], "relaxed_in": "r²SCAN", "starting_structure": "a calculated one from the Open Quantum Materials Database"}, "ground_state": {"method": "r²SCAN", "program": "dft", "energy_above_hull_meV_per_atom": 27, "magnetic_order": "none"}, "notes_on_the_results": {"notes": ["The conduction band comes within 0.02 eV of its bottom at Γ too.", "Electrons, whose edge lies at the zone-boundary point k = (0, 1, 0): 0.55 mₑ along c, 0.92 along a and 610 along b, with a harmonic mean of 1.04. Their band comes within 0.02 eV of that edge at Γ, where the gap counts as direct. Their density-of-states mass, with all bands and valleys, is 2.76 mₑ. At the edge's own wavevector, the next band lies 1.31 eV higher. Among the states within 0.1 eV of the edge, that vertical distance falls to about 1.17 eV.", "Holes, whose edge lies at Γ: 1.09 mₑ along c, 1.52 along a and 53 along b, with a harmonic mean of 1.88. Their density-of-states mass, with all bands and valleys, is 3.23 mₑ. At the edge's own wavevector, the next band lies 0.49 eV lower. Among the states within 0.1 eV of the edge, that vertical distance falls to about 0.35 eV.", "With spin–orbit coupling the valence top is at a point near k = (0, 0.5, 0), so the holes' masses may differ from these.", "The gap of these bands, 0.48 eV, is well under HSE06's with spin–orbit coupling, 1.55, so their edges may be other states than the real ones, or have other shapes.", "The remaining notes are on the crystal's structure and ground state.", "In r²SCAN, a gap as narrow as this crystal's is often half the real one, or less."], "on_the_method": {"known_error": "These bands' gap is far from HSE06's, which our tests don't cover, and a light band's mass can then be off by a factor of two or more."}}, "run_times": {"this_property": ["r²SCAN single point with band energies, 5 runs (14 atoms, 120 k-points): from 8 s (bands at 62 k-points) to 13 s (bands at 320 k-points) on 16 vCPUs (AMD EPYC), summing to 52 s.", "BoltzTraP2, band interpolation and Boltzmann transport (14 atoms, 3 bands, 526 irreducible k-points): 4 s on 4 vCPUs (AMD EPYC).", "Together these used 14 vCPU-minutes."]}}